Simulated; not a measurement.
{"formula": "InSnSbSe", "space_group": "R3m", "property": "Seebeck coefficient against doping and temperature", "of": {"carriers": "electrons"}, "method": {"name": "Boltzmann equation at a constant relaxation time, on HSE06's bands with spin–orbit coupling, as our own script fitted them to its levels and r²SCAN's", "program": "The DFT code and BoltzTraP2 26.3.1", "known_error": "In our tests on five undoped semimetals at 300 K, it had the wrong sign in two, and missed the measured coefficients by 8 to 79 μV/K, while it gave another, Fe₂VAl, a false gap of about 1 eV. In later tests with the DFT code on ScAs and WSi₂, whose bands overlap by over 1 eV, it had the right signs, and missed their small coefficients by up to 7 μV/K. Our only test on a doped crystal whose bands overlap by over 0.1 eV in r²SCAN was Cu₃SbSe₄, which is really a semiconductor, and there it missed measured coefficients by up to 370 μV/K."}, "notes": ["BoltzTraP2 interpolated the bands from 674 k-points that symmetry leaves distinct, and misses further points near the edges by about 2 meV.", "Each mass is that of one parabolic band with as many electrons and the same conductivity or Seebeck coefficient. Those are of the electrons alone, and count the undoped crystal's own among them.", "The values without an axis are for grains of all orientations side by side.", "While one sign of carrier conducts, the coefficient depends on how the relaxation time changes with energy, and not on its length. The second set of values has scattering in proportion to the density of states, which in doped crystals missed measurements by more, nearly always falling short, and sometimes had the wrong sign. Among undoped semimetals it had the measured sign in CoSi, NbP, NbAs, TaAs and ScAs, but on r²SCAN's bands not in Fe₂VAl.", "Doping only moves the Fermi level in the static crystal's bands, which is crude at 10²¹ per cm³. Phonon drag and polarons are left out, and whether the crystal can be so doped or so heated isn't calculated."], "caution": "Some of these results are doubtful; see the notes after them.", "structure": {"cell": {"a": 4.888, "c": 18.296}, "sites": [["In", "3a", 0, 0, 0], ["Sn", "3a", 0, 0, 0.4709], ["Sb", "3a", 0, 0, 0.63], ["Se", "3a", 0, 0, 0.1468]], "relaxed_in": "r²SCAN+rVV10", "starting_structure": "a calculated one from the Alexandria database"}, "values": {"net_doping_per_cm3": [1e+18, 1e+19, 1e+20, 1e+21], "seebeck_coefficient_microvolt_per_K": {"300 K": [27, 22, -20, null], "600 K": [24, 18, -36, null], "900 K": [19, 13, -41, null]}, "seebeck_coefficient_with_scattering_by_density_of_states_microvolt_per_K": {"300 K": [-91, -88, 2, null], "600 K": [-70, -65, -2, null], "900 K": [-55, -52, -10, null]}, "seebeck_coefficient_by_axis_microvolt_per_K": {"a": {"300 K": [30, 26, -21, null], "600 K": [28, 22, -37, null], "900 K": [24, 17, -42, null]}, "c": {"300 K": [-16, -16, -13, null], "600 K": [-31, -31, -23, null], "900 K": [-38, -38, -29, null]}}, "conductivity_over_relaxation_time_1e18_per_ohm_m_s": {"300 K": [12, 12, 17, null], "600 K": [14, 13, 17, null], "900 K": [16, 16, 18, null]}, "conductivity_over_relaxation_time_by_axis_1e18_per_ohm_m_s": {"a": {"300 K": [17, 16, 23, null], "600 K": [19, 19, 23, null], "900 K": [22, 22, 25, null]}, "c": {"300 K": [2.8, 2.8, 4.5, null], "600 K": [3.1, 3.1, 4.4, null], "900 K": [3.4, 3.4, 4.3, null]}}, "undoped_seebeck_coefficient_microvolt_per_K": {"300 K": 27, "600 K": 25, "900 K": 20}, "undoped_seebeck_coefficient_with_scattering_by_density_of_states_microvolt_per_K": {"300 K": -92, "600 K": -70, "900 K": -56}, "undoped_seebeck_coefficient_by_axis_microvolt_per_K": {"a": {"300 K": 31, "600 K": 29, "900 K": 24}, "c": {"300 K": -16, "600 K": -31, "900 K": -38}}, "undoped_conductivity_over_relaxation_time_1e18_per_ohm_m_s": {"300 K": 12, "600 K": 14, "900 K": 16}, "undoped_conductivity_over_relaxation_time_by_axis_1e18_per_ohm_m_s": {"a": {"300 K": 17, "600 K": 19, "900 K": 22}, "c": {"300 K": 2.8, "600 K": 3.1, "900 K": 3.4}}, "undoped_carriers_of_each_sign_per_cm3": {"300 K": 3.8e+19, "600 K": 4.6e+19, "900 K": 5.9e+19}, "fermi_level_above_the_conduction_band_bottom_eV": {"300 K": [0.4, 0.41, 0.61, null], "600 K": [0.43, 0.44, 0.6, null], "900 K": [0.46, 0.47, 0.6, null]}, "conductivity_mass_in_electron_masses": {"300 K": [0.12, 0.12, 0.17, null], "600 K": [0.13, 0.14, 0.17, null], "900 K": [0.15, 0.15, 0.18, null]}, "seebeck_mass_in_electron_masses": {"300 K": [0.1, 0.1, 0.15, null], "600 K": [0.11, 0.12, 0.15, null], "900 K": [0.13, 0.13, 0.16, null]}, "highest_power_factor_over_relaxation_time_1e10_W_per_m_K2_s": {"300 K": 1.4, "600 K": 4.6, "900 K": 9.8}, "doping_at_that_power_factor_per_cm3": {"300 K": 2e+20, "600 K": 3e+20, "900 K": 4e+20}, "seebeck_coefficient_at_that_power_factor_microvolt_per_K": {"300 K": -22, "600 K": -37, "900 K": -50}, "overlap_of_these_bands_eV": 0.42}, "ground_state": {"method": "r²SCAN+rVV10", "program": "dft", "energy_above_hull_meV_per_atom": 110, "magnetic_order": "none"}, "notes_on_the_results": {"notes": ["The bands are r²SCAN's, corrected by a fit to HSE06's own levels at 52 k-points. Near the edges the fit misses a point that is left out of it by about 6 meV, on average.", "The bands have an overlap of 0.42 eV, against an overlap of 0.54 eV in r²SCAN with spin–orbit coupling. A narrow gap or an overlap can change much with the method, and these results with it.", "Within 0.3 eV of their bottom, the conduction bands have minima at Γ (one valley).", "If the real crystal has a gap, even HSE06 may leave it too narrow or closed, since the structure was relaxed without one, which can move the bonds that set it.", "The undoped crystal's own electrons and holes change the coefficient by 10 μV/K or more up to 10¹⁹ per cm³ at 300 K, up to 10¹⁹ at 600 K and up to 10²⁰ at 900 K, and the second set's often at heavier doping and lower temperature too. Those values, of which some even have their sign reversed, hang on the overlap, and on giving electrons and holes the same relaxation time.", "The undoped values hang on the overlap, and the coefficient above all on the assumption that electrons and holes have the same relaxation time. At 300, 600 and 900 K the two sets disagree even in its sign, so the bands alone don't settle it.", "A null Seebeck coefficient at one doping is where the Fermi level would lie over 0.5 eV beyond the overlap, which wasn't calculated.", "The highest power factor is sought among the dopings of 10¹⁷ to 10²¹ per cm³ that give the coefficient the carriers' own sign, and leave the Fermi level within 0.5 eV of the overlap. At 900 K it is still rising at one of those limits. At 300, 600 and 900 K its coefficient is under 100 μV/K in size, so the carriers' own conduction of heat would leave a poor thermoelectric.", "The remaining notes are on the crystal's structure and ground state.", "Spin–orbit coupling takes the ground state's density of states at the Fermi level from 0.06 to 0.03 per eV per atom."]}, "run_times": {"this_property": ["r²SCAN single point, 2 runs (4 atoms): 8 s (108 k-points) and 41 s (1,936 k-points) on 4 vCPUs (Intel Xeon).", "r²SCAN single point with band energies, 3 runs (4 atoms, 432 k-points): from 11 s (bands at 15 k-points) to 15 s (bands at 209 k-points) on 4 vCPUs (Intel Xeon), summing to 40 s.", "r²SCAN single point with band energies (4 atoms, 432 k-points, bands at 655 k-points): 13 s on 16 vCPUs (Intel Xeon).", "r²SCAN+SOC single point with band energies, 9 runs (4 atoms, 500 k-points): from 10 s (bands at 13 k-points) to 41 s (bands at 161 k-points) on 16 vCPUs (Intel Xeon), summing to 2.8 min.", "Gaussian-process model of a hybrid's correction to the bands, 3 runs: 1 to 2 s each on 4 vCPUs (Intel Xeon), summing to 5 s.", "HSE06+SOC single point with band energies, 2 runs (4 atoms, 4×4×4 k-mesh, light settings): 88 s (bands at 17 k-points) and 2.5 min (bands at 22 k-points) on 16 vCPUs (Intel Xeon).", "BoltzTraP2, band interpolation and Boltzmann transport (4 atoms, 8 bands, 674 irreducible k-points): 21 s on 4 vCPUs (Intel Xeon).", "BoltzTraP2, band interpolation and search for valleys (4 atoms, 8 bands, 674 irreducible k-points): 19 s on 4 vCPUs (Intel Xeon).", "Together these used 2.0 vCPU-hours."]}}